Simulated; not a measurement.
{"formula": "FeTe2", "space_group": "Pnnm", "property": "point defect", "of": {"defect": "Te vacancy"}, "method": {"name": "r²SCAN supercell at one k-point, searched from several starting structures in PBEsol, corrected for its size, and set against HSE06's band edges", "program": "VASP 6.6.1, with our DFT code for the band edges and the permittivity, and pydefect 0.10.1 for the correction", "known_error": "Seven anion vacancies' levels were 0.6 eV from measured ones on average; formation energies were 0.5 eV off for Schottky and Frenkel pairs, nearly all in halides, and a like calculation of neutral oxygen vacancies was 0.8 eV off."}, "notes": ["Charges from +2 to −4 were calculated, in a supercell of 48 atoms whose images lie 10.5 Å apart. There, at one mean-value k-point, away from Γ, VASP relaxed 27 defect structures with PBEsol, and then, with r²SCAN, the best at each charge that the defect held. A relaxation stops, often at its first step in the second functional, once it is predicted to gain under 4 meV more in the first or 8 meV in the second, and that gain is counted. One that runs out of steps may have up to 50 meV left. The size correction (after Kumagai and Oba) uses a static permittivity of 21 to 32 by axis."], "caution": "Some of these results are doubtful; see the notes after them.", "values": {"host_band_gap_eV": 1.09, "stable_charges": [0, -1, -2, -3], "further_charges_may_be_stable": true, "transition_levels": [{"charges": "0/-1", "above_valence_band_eV": null, "below_conduction_band_eV": null}, {"charges": "-1/-2", "above_valence_band_eV": 0.65, "below_conduction_band_eV": 0.44}, {"charges": "-2/-3", "above_valence_band_eV": 0.69, "below_conduction_band_eV": 0.4}], "formation_energy_with_fermi_level_at_valence_band_top_eV": {"0": null, "-1": 3.07, "-2": 3.72, "-3": 4.41, "-4": 5.83}, "formation_energy_with_fermi_level_in_mid_gap_eV": 2.52, "growth_for_these_energies": {"favours_the_defect": "most", "chemical_potentials_from_elements_at_0_K_eV": {"Te": 0.0}, "in_equilibrium_with": ["the phases into which the crystal would decompose, in its place", "elemental Te"]}, "unpaired_electrons": {"-1": 3, "-2": 2, "-3": 3}, "capture_of_a_carrier": {"charge_before": -2, "captures": "hole", "zero_phonon_line_eV": 0.65, "relaxation_energy_eV": 0.11, "mean_phonon_energy_meV": 22, "huang_rhys_factor": 5.3, "classical_barrier_to_nonradiative_capture_eV": 0.63, "emission_peak_if_radiative_eV": 0.54, "emission_width_at_300_K_eV": 0.19}}, "structure": {"cell": {"a": 5.246, "b": 6.246, "c": 3.88}, "sites": [["Fe", "2a", 0, 0, 0], ["Te", "4g", 0.2241, 0.363, 0]], "relaxed_in": "r²SCAN", "starting_structure": "a calculated one from the Materials Project"}, "ground_state": {"method": "r²SCAN", "program": "our DFT code", "energy_above_hull_meV_per_atom": 25, "magnetic_order": "none"}, "notes_on_the_results": {"notes": ["Aligned by the mean electrostatic potential, HSE06's valence-band top lies 0.34 eV below r²SCAN's, and its conduction-band bottom 0.35 eV above r²SCAN's, whose gap is 0.40 eV with the supercell's settings. These values leave out spin–orbit coupling, which narrows the ground state's gap by 0.02 eV. Unless it is said below, a deep level stays put while those edges move, so its depth changes by that edge's shift.", "The level (0/−1) isn't given: a further hole may well be held like the one before it, but this method can't show how deeply. It isn't known whether the defect can turn positive.", "At a charge of −1, with three unpaired electrons and 68% of the atoms' spin on two Fe, its 3 nearest Fe (at first 2.56 Å away) move about 0.1 Å outwards, and its nearest Te (at first 2.91 Å away) moves about 0.25 Å inwards. At a charge of −2, with two unpaired electrons and 70% of the atoms' spin on three Fe, its 3 nearest Fe (at first 2.56 Å away) move about 0.1 Å outwards, and its nearest Te (at first 2.91 Å away) moves about 0.25 Å inwards. At a charge of −3, with three unpaired electrons and 71% of the atoms' spin on three Fe, its 3 nearest Fe (at first 2.56 Å away) move about 0.1 Å outwards, and its nearest Te (at first 2.91 Å away) moves about 0.25 Å inwards.", "These energies put the crystal 25 meV per atom above its competing phases of other formulas, which is within the functional's error, so it is taken as level with them, which narrows the chemical potentials' range or fixes them.", "At a charge of −2 the defect can capture a hole from the valence-band top, which frees 0.65 eV. The atoms then move, by 1.4 amu^½ Å in mass-weighted distance, and give 0.11 eV to phonons, so the emission peaks at 0.54 eV. Of that relaxation, 0.02 eV is the correction for the cell's size, mostly for the ions' polarisation beyond it. The motion and its forces are only those within the cell. By the forces that set off that motion, the phonons' mean energy is 22 meV, and so the Huang–Rhys factor is 5.3. That makes the band 0.12 eV wide at half its height in the cold, and 0.19 eV at 300 K. The two states' parabolas cross 0.63 eV up, which is the classical barrier to capture without light. Any error in HSE06's gap passes into these energies. Stiff modes rule the phonons' mean energy, so the Huang–Rhys factor is a lower bound. In our tests in GaN, this method's emission peaks were 0.15 to 0.9 eV too low.", "These further numbers aren't settled. By r²SCAN's own states, at +2, +1, 0, −1, −2, −3 and −4, (0/−1) lies 0.83 eV inside the valence band. A carrier in a wide orbital is counted from its band edge there, and moves with it from r²SCAN to HSE06. The energy of so spread a hole depends on the cell. At its one k-point, the perfect crystal's highest filled level lies 0.32 eV below the valence-band top.", "These numbers aren't settled, and are only for information. With the Fermi level at the valence-band top, the formation energy came out at 3.40 eV at a charge of +2, 3.61 eV at +1 and 3.06 eV or less at 0. A bound isn't a run's energy, but that of the next charge with a weakly bound carrier added.", "At a charge of −4, where it isn't stable, the last carriers may be the band's own, which only so small a cell holds near the defect. The size correction reaches 2.0 eV, so the energy at a charge of −4 is less sure. The charge −2 is stable by only 0.02 eV, which is within this method's error, so it may not be stable at all. Each charge's spin was chosen at a k-point that splits degenerate levels, and in PBEsol unless another came close there, so a higher one may be the true one. HSE06 may make the gap of a non-magnetic compound of Fe far too wide, as it does pyrite's by over 1 eV, so levels may lie nearer one edge or both than is given. The edges' error also passes into the formation energies of charged states, and of those with a shallow or localised carrier.", "The remaining notes are on the crystal's structure and ground state.", "In r²SCAN, a gap as narrow as this crystal's is often half the real one, or less."]}, "run_times": {"this_property": ["Our DFT code, r²SCAN single point (6 atoms, 72 k-points): 6 s on 4 vCPUs (AMD EPYC).", "Our DFT code, HSE06 single point with band energies (6 atoms, 175 k-points, bands at 8 k-points): 2.1 min on 16 vCPUs (AMD EPYC).", "Our DFT code, r²SCAN single point with band energies (6 atoms, 180 k-points, bands at 4 k-points): 8 s on 4 vCPUs (AMD EPYC).", "Our DFT code, r²SCAN DFPT Γ-point phonons, permittivity and Born charges with their ground state (6 atoms, 200 k-points, further k-points of its own for the field's response): 41 s on 16 vCPUs (AMD EPYC).", "pydefect, finite-size charge corrections, 34 runs: 2 to 3 s each on 4 vCPUs, summing to 78 s.", "Its runs, timed or not, include those on the perfect crystal, and any on an element, but not those behind its hull of competing phases."]}}